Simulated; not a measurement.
{"formula": "ScMg3Zn8", "space_group": "P3m1", "property": "optical response and colour of a metal", "method": {"name": "r²SCAN", "program": "dft", "known_error": "In our tests on 21 metals, its reflectance near 633 nm missed the measured one by 4 percentage points in the median, but by 19 to 28 in copper, TiN and AuAl₂, and in an earlier test by 38 in VN."}, "notes": ["The spectrum is that of independent particles, without local fields or spin–orbit coupling. The free electrons' damping isn't calculated, but taken as 0.1 eV. The transitions between bands are smeared by 0.1 eV, and their lifetimes, which would smooth peaks and dips, are left out.", "A reflectance is a flat surface's at normal incidence, and the colour is that of its mirror reflection in daylight. They and ε are means over polarisations. The film is free-standing and has that mean ε, and the sunlight is AM1.5G. The sphere is far smaller than the wavelength, and a value for a range is a mean over photon energy. The dip is the lowest clear local minimum from 390 to 750 nm, and its place is only rough.", "The lowest plasmon is taken as the first energy at which ε₁ rises through zero with an ε₂ under 2, or under 5 if that zero is sharp. The strongest peak of energy loss can lie far higher. Over 8 eV ε₁ often grazes zero, so the plasmon can be many eV wide, and another zero could have counted. Its energy hasn't been tested against measurement."], "values": {"unscreened_plasma_energy_of_free_electrons_eV": 4.33, "least_unscreened_plasma_energy_over_polarisations_eV": 3.97, "polarisation_of_plasmon_and_onset": "across c", "lowest_plasmon_eV": 12.35, "interband_onset_eV": null, "reflectance_percent": {"450 nm": 69, "550 nm": 66, "633 nm": 66, "650 nm": 67}, "permittivity_at_633_nm": {"ε1": -8.8, "ε2": 28}, "dip_in_reflectance": {"wavelength_nm": 620, "reflectance_percent": 66}, "interband_ε2": {"0.5 eV": 109, "0.75 eV": 75, "1 eV": 60, "1.25 eV": 48, "1.5 eV": 38, "2 eV": 28, "3 eV": 16, "5 eV": 3.7}, "plasmonic_quality_−ε1/ε2_at_633_nm": 0.31, "colour_CIELAB": {"L*": 85, "a*": 1, "b*": -2, "C*": 2}, "sunlight_absorbed_by_an_opaque_piece_percent": 30, "daylight_through_a_10_nm_film_percent": 14, "width_of_hyperbolic_range_eV": 0.0, "absorption_of_a_small_sphere_in_water_um2_per_um3": {"400 to 700 nm": 10, "700 to 1350 nm": 3.2}, "mean_interband_ε2_from_800_to_2500_nm": 62}, "structure": {"cell": {"a": 5.145, "c": 8.444}, "sites": [["Sc", "1a", 0, 0, 0], ["Mg", "1a", 0, 0, 0.3729], ["Mg", "1b", "1/3", "2/3", 0.4994], ["Mg", "1b", "1/3", "2/3", 0.8748], ["Zn", "1c", "2/3", "1/3", 0.4445], ["Zn", "1c", "2/3", "1/3", 0.9413], ["Zn", "3d", 0.4975, 0.5025, 0.1906], ["Zn", "3d", 0.8367, 0.1633, 0.6901]], "relaxed_in": "r²SCAN", "starting_structure": "a calculated one from the Materials Project"}, "ground_state": {"method": "r²SCAN", "program": "dft", "energy_above_hull_meV_per_atom": 0, "magnetic_order": "none"}, "notes_on_the_results": {"notes": ["The free electrons' plasma energy is 4.33 eV (4.5 across c and 4.0 along c). The plasmon is given for light polarised across c, where the crystal conducts best. With the transitions between bands, the lowest plasmon lies at 12.35 eV, where that polarisation's ε₁ rises through zero and ε₂, with the free electrons' part, is 0.56.", "For light polarised across c, the ε₂ of the transitions between bands is already over 1 at 0.3 eV, the lowest energy that is looked at, so no onset is given. A clear window, in which it stays under 1 just above the plasmon, is looked for only where the plasmon lies under 5 eV.", "At 633 nm, depending on the polarisation, it reflects 67% across c and 63% along c, a contrast of 5 points by the unrounded values.", "The absorption of a small sphere of it in water has no strong, clear peak between 0.5 and 5 eV, but rises to 81 μm² per μm³ by 5 eV. The sphere's plasmon needs ε₁ near −3.5 and a small ε₂.", "From 1.43 eV to 1.59 eV, ε₁ is negative for one polarisation and positive for another. But to count as hyperbolic it has to be larger in size than ε₂ in both, and no such range is 0.05 eV wide. Within that stretch it comes nearest at 1.48 eV, where ε is −17 + 40i across c and 1.5 + 35i along c."]}, "run_times": {"this_property": ["r²SCAN single point with independent-particle optics (12 atoms, 375 k-points, 134 bands, k·p interpolation between the k-points): 1.7 min on 4 vCPUs (AMD EPYC)."]}}